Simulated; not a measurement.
{"formula": "Sr3Sc2O5Br2", "space_group": "I4/mmm", "property": "band gap", "method": {"name": "HSE06, without phonons or spin–orbit coupling, but for the values that name the coupling", "program": "dft", "known_error": "In our tests on crystals other than halides to which it gave 4 to 6 eV, HSE06 missed 14 measured band gaps by 0.4 eV on average, nearly always too narrow, and 28 edges of absorption by as much, either way."}, "notes": ["Coordinates of k are in the reciprocal axes of the conventional cell."], "caution": "The crystal's structure or ground state is in some doubt; see the notes after the results.", "values": {"band_gap_eV": 5.8, "gap_type": "indirect", "valence_top_at": "zone-boundary point k = (0.5, 0.5, 0)", "conduction_bottom_at": "Γ", "least_direct_gap_eV": 6.01, "least_direct_gap_at": "Γ", "band_gap_with_spin_orbit_eV": 5.8}, "structure": {"cell": {"a": 4.114, "c": 24.707}, "sites": [["Sr", "2a", 0, 0, 0], ["Sr", "4e", 0, 0, 0.1505], ["Sc", "4e", 0, 0, 0.4206], ["O", "2b", 0, 0, 0.5], ["O", "8g", 0, 0.5, 0.0894], ["Br", "4e", 0, 0, 0.2973]], "relaxed_in": "r²SCAN+rVV10", "starting_structure": "a calculated one, made by putting other elements into a structure from the Materials Project or the Crystallography Open Database and relaxing it with the learned potential PET-OMat"}, "ground_state": {"method": "r²SCAN+rVV10", "program": "dft", "energy_above_hull_meV_per_atom": 1, "band_gap_eV": 4.61, "magnetic_order": "none"}, "notes_on_the_results": {"notes": ["Spin–orbit coupling doesn't change the gap in r²SCAN on this structure, and so is taken not to change HSE06's.", "The remaining notes are on the crystal's structure and ground state.", "The crystal's strongest bonds, judged by their lengths, formed layers before its relaxation, and now form a three-dimensional network."]}, "run_times": {"this_property": ["HSE06 single point with band energies (12 atoms, 25 k-points, bands at 5 k-points): 18 s on 16 vCPUs (Intel Xeon).", "r²SCAN single point, 2 runs (12 atoms): 5 s (49 k-points) and 10 s (243 k-points) on 4 vCPUs.", "r²SCAN single point with band energies, 2 runs (12 atoms, 49 k-points): 9 s (bands at 45 k-points) and 9 s (bands at 11 k-points) on 4 vCPUs.", "r²SCAN+SOC single point with band energies (12 atoms, 49 k-points, with a search for the band edges over many further k-points): 27 s on 16 vCPUs (Intel Xeon).", "Together these used 14 vCPU-minutes.", "Of these, the runs added for a study of the band edges with spin–orbit coupling (methods run: r²SCAN, r²SCAN+SOC) used 9.4 vCPU-minutes.", "A calculation may also rest on runs that weren't added for it."]}}